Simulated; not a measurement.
{"formula": "Sc6Ga2CO", "space_group": "P4/mmm", "property": "surface energy and work function", "of": {"face": "(1 0 1)", "terminations": ["ScO (out of Sc2O), with ScGa at 1.00 Å beneath it as cut", "Sc (out of Sc2O), with ScGa at 1.00 Å beneath it as cut"]}, "method": {"name": "r²SCAN on a slab", "program": "dft", "known_error": "In our r²SCAN tests, work functions were 0.2 eV too low on average and up to 0.7 (37 faces of 16 crystals), and five elements' mean surface energies within 21% of measurement; compounds' are untested."}, "notes": ["The surface stress is rough: in our test on one face of a metal, it went from 0.8 to 1.9 N/m with the mesh and the thickness.", "The cut shares one plane's atoms unevenly between the two sides, and a face that ends in a whole plane can have very different values.", "The cut breaks 23.1 Sc–Ga (3.08 to 3.15 Å), 23.1 Sc–Sc (3.11 to 3.12 Å), 4.6 Sc–O (2.20 Å) and 2.3 Sc–C (2.20 Å) bonds per nm², for the two new faces together.", "The slab's two sides differ, so its energy and stress are their means, and any pair of numbers is in the order of the terminations.", "The slab is bare and stoichiometric. A learned potential (PET-OMat) chose its cut and starting positions, from which r²SCAN relaxed it, with its middle held. A reconstruction may have been missed, and no other thickness was tried."], "structure": {"cell": {"a": 4.404, "c": 8.801}, "sites": [["Sc", "2e", 0, 0.5, 0.5], ["Sc", "2f", 0, 0.5, 0], ["Sc", "2g", 0, 0, 0.2495], ["Ga", "2h", 0.5, 0.5, 0.2555], ["C", "1a", 0, 0, 0], ["O", "1b", 0, 0, 0.5]], "relaxed_in": "r²SCAN", "starting_structure": "a calculated one from the Alexandria database", "slab": {"atoms": 30, "thickness_A": 11.8, "surface_cell": {"a": 4.4, "b": 9.84, "gamma": 90.0}}}, "values": {"mean_surface_energy_J_per_m2": 1.65, "work_function_eV": [2.97, 3.04], "mean_tensile_surface_stress_averaged_over_directions_N_per_m": 1.3, "outer_atoms_move_out_from_slab_middle_A": [{"Sc": -0.09, "O": -0.14}, {"Sc": -0.15}]}, "ground_state": {"method": "r²SCAN", "program": "dft", "energy_above_hull_meV_per_atom": 23, "magnetic_order": "none"}, "notes_on_the_results": {"notes": ["Another cut of this face gives 1.67 J/m², as the mean of its two sides.", "Another cut of this face gives 1.67 J/m².", "The remaining notes are on the crystal's structure and ground state.", "The crystal lies 23 meV per atom above another structure of this formula, one built by analogy with a form of Sc₆Al₂CO, in space group Fm-3m."]}, "run_times": {"this_property": ["The learned potential PET-OMat, first guess at the structure, which DFT may not use (10 atoms): 9 s on 4 vCPUs (AMD EPYC).", "The learned potential PET-OMat, screening and relaxations of candidate slabs, 3 runs (at most 112 atoms): from 24 s (1 face) to 5.5 min (12 faces) on 16 vCPUs (AMD EPYC), summing to 6.9 min.", "r²SCAN relaxation in a fixed cell, 5 runs (cell with vacuum): from 26 s (30 atoms, 45 k-points, 4 steps) to 3.7 min (60 atoms, 20 k-points, 7 steps) on 16 vCPUs, summing to 7.3 min.", "r²SCAN single point, 9 runs: from 7 s (10 atoms, 1,352 k-points) to 1.7 min (60 atoms, 42 k-points, cell with vacuum) on 16 vCPUs, summing to 5.3 min.", "Together these used 5.2 vCPU-hours.", "These runs were for 5 cuts of its faces together."]}}